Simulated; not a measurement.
{"formula": "MnPd2Zn", "space_group": "Pmmm", "property": "altermagnetism and spin splitting", "method": {"name": "r²SCAN", "program": "dft", "known_error": "Its classing of a given order agreed with a second analysis for all 137 antiferromagnets in our tests, so it is as sure as the calculated order and structure."}, "notes": ["In the calculated order, spins are opposed in all of the Mn–Mn pairs at 2.87 Å and in none at 3.47 Å. The real crystal's pattern can be another.", "The remaining notes are on the crystal's structure and ground state.", "r²SCAN can give a metal moments that are too large, or that the real one lacks, and can choose the wrong order."], "caution": "The crystal's structure or ground state is in some doubt; see the notes after the results.", "values": {"is_altermagnet": false, "largest_spin_moment_within_a_sphere_μB": 4.11}, "structure": {"cell": {"a": 2.873, "b": 3.472, "c": 5.756}, "sites": [["Mn", "1a", 0, 0, 0], ["Pd", "2t", 0.5, 0.5, 0.2534], ["Zn", "1c", 0, 0, 0.5]], "relaxed_in": "r²SCAN", "starting_structure": "a calculated one from the Alexandria database"}, "ground_state": {"method": "r²SCAN", "program": "dft", "energy_above_hull_meV_per_atom": 8, "magnetic_order": "antiferromagnetic"}, "notes_on_the_results": {"notes": ["It isn't an altermagnet, since a translation takes one spin's atoms to the other's, which makes the two spins' bands the same at every k-point. None of the orders that were searched is one.", "The remaining notes are on the crystal's structure and ground state.", "The crystal's relaxation began in space group P4/mmm with 4 atoms in the primitive cell, and didn't keep that symmetry.", "Against the structure on which the magnetic orders were first compared, the lowest one's relaxation strains the crystal by up to 9.9%."]}}